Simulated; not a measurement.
{"formula": "Ba2MnAu3Sb4", "space_group": "P-4m2", "property": "magnetic ground state among collinear orders", "method": {"name": "r²SCAN+rVV10", "program": "dft", "known_error": "On metals of V to Ni other than oxides and halides in our tests, it told rightly whether a magnet has a net moment or is an antiferromagnet in 82 of 96, made strong magnets' net moments 14% too large on average, and gave moments to 13 of 22 that have no magnetic order. Its competing phases and elements may have used any of our builds. Put on one zero, their energies agreed within 0.13 meV per atom in nine of ten, but about one magnetic run in fifty ended in another state."}, "notes": ["The moments are spins alone, and a site's is that within a sphere whose radius is about 0.4 of its atom's shortest bond.", "The values with spin–orbit coupling rest on a further run, with no atom moved and the spins started along c. All the others leave it out.", "Plain r²SCAN's moments in the antiferromagnetic metals that we tested were about right where the measured ones are large, but 1 to 2 μB too high where those are about 2 μB or less. Plain r²SCAN also gives moments, small or large, to many metals that have no magnetic order."], "caution": "Some of these results are doubtful; see the notes after them.", "structure": {"cell": {"a": 4.825, "c": 11.321}, "sites": [["Ba", "2g", 0, 0.5, 0.2506], ["Mn", "1a", 0, 0, 0], ["Au", "1b", 0.5, 0.5, 0], ["Au", "2g", 0, 0.5, 0.6313], ["Sb", "1c", 0.5, 0.5, 0.5], ["Sb", "1d", 0, 0, 0.5], ["Sb", "2g", 0, 0.5, 0.8713]], "relaxed_in": "r²SCAN+rVV10", "starting_structure": "a calculated one from the Alexandria database"}, "values": {"magnetic_order": "antiferromagnetic", "kind_of_order_is_decided_in_this_method": true, "net_moment_μB_per_formula_unit": 0.0, "site_moments_μB": {"Mn": [4.19, -4.19]}, "with_spin_orbit": {"sizes_of_spin_moments_μB": {"Mn": 4.19}}, "without_it_on_the_same_k_points": {"sizes_of_spin_moments_μB": {"Mn": 4.19}}, "list_of_orders": [{"order": "the ground state's order (spins opposed in all of the Mn–Mn pairs at 4.85 Å and all at 11.25 Å)", "energy_meV_per_magnetic_atom": -78}, {"order": "spins opposed in all of the Mn–Mn pairs at 4.85 Å and none at 11.25 Å", "energy_meV_per_magnetic_atom": -64}, {"order": "spins opposed in half of the Mn–Mn pairs at 4.85 Å and none at 11.25 Å", "energy_meV_per_magnetic_atom": -24}, {"order": "spins opposed in half of the Mn–Mn pairs at 4.85 Å and all at 11.25 Å", "energy_meV_per_magnetic_atom": -23}, {"order": "parallel spins", "energy_meV_per_magnetic_atom": 0}]}, "ground_state": {"method": "r²SCAN+rVV10", "program": "dft", "energy_above_hull_meV_per_atom": 34}, "notes_on_the_results": {"notes": ["By their coarse meshes of k-points, the list's energies can be several meV off.", "Spins are opposed in all of the Mn–Mn pairs at 4.82 Å. The spins form alternating (111) layers, 3.3 Å apart.", "This is the lowest state found from six collinear starts. The list's distances and energies, per Mn, are from rougher runs with fewer k-points, on the structure relaxed from parallel spins. With the two compared states relaxed and with the full k-points, this state lies 83 meV per Mn below parallel spins. The list leaves out further states, from −7.1 up."]}}